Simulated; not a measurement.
{"material": "A free film of polar orthorhombic (Pca2₁) Hf0.5Zr0.5O2 with (101) faces, 8 layers of cations thick, at its crystal's own lattice, with 1 × (O replaced by 2 F) on each face of the cell", "series": ["A free film of polar orthorhombic (Pca2₁) Hf0.5Zr0.5O2 with (101) faces, 8 layers of cations thick, at its crystal's own lattice, with both faces ended alike. What changes is the ending.", "A free film of a compound in the phase polar orthorhombic (Pca2₁) with (101) faces, 8 layers of cations thick, at its crystal's own lattice, with 1 × (O replaced by 2 F) on each face of the cell. What changes is the compound.", "A free film of Hf0.5Zr0.5O2 with faces that come from the fluorite cube's {110}, 8 layers of cations thick, at its crystal's own lattice, with 1 × (O replaced by 2 F) on each face of the cell. What changes is the phase and its face.", "A free film of polar orthorhombic (Pca2₁) Hf0.5Zr0.5O2 with (101) faces, 8 layers of cations thick, at its crystal's own lattice, with n × (O replaced by 2 F) on each face of the cell. What changes is the number n."], "method": "Plane-wave PAW DFT in VASP 6.6.1, with static nuclei and a 600 eV cutoff, on a neutral periodic film of Zr8Hf8O30F4 with 14 Å of vacuum and a dipole correction. It was cut from the crystal's r²SCAN+rVV10 structure (indexed on a cell of 5.248, 5.039 and 5.061 Å at 90.0°, 90.2° and 90.0°), with a face of 5.039 × 7.304 Å at 90.0°. Hf and Zr fill alternate planes, which cross the film. Energies are on a 2×1 k-mesh that is shifted off Γ. Levels are on a 2×2 one with Γ, which can miss a band's edge, and so are HSE06's energies, as differences from r²SCAN+rVV10's. One-shot HSE06 is HSE06's energy and levels on r²SCAN+rVV10's orbitals, without self-consistency. There is no vibrational energy, substrate or electrode. The learned potential PET-MAD, with an electrostatic term of ours, relaxed 909 arrangements of a face on 1 cut of the crystal, with the inside held, and then 36 whole films. It also relaxed 3 starts made from the forms that like films take at another thickness or strain, in a smaller cell or in a like compound, or from its own with Hf and Zr exchanged. With steps from PET-MAD, r²SCAN+rVV10 relaxed 4 structures, and this is the lowest that keeps the phase. The others ended +0.00, -0.48 and -0.79 eV from it. No larger cell was searched, and no other phase unless this film or a like one fell into it. Every atom was free, with no symmetry. The other functionals' values are single points on that structure and on its crystal's. By our own marks, a film keeps its phase if at most a twentieth of its middle layers' bonds break, as few are new, and as vectors they lie within 0.35 Å of the crystal's on average. A bond that moves by over 1.2 Å counts as broken.", "known_errors": ["We have no measured energy for this sort of ending.", "The crystals' ionisation energies in HSE06, one-shot or self-consistent, against 9 from photoemission on oxides and GaN: 7% off on average (our mark is 10%), and 3 are too large in size; the changes between them are 71% off (mark 50%), and 24 of 27 go the right way. This missed our marks.", "A search with twice the effort, from another seed, found a lower form, by over 0.02 J/m², in 3 of 34 films with an ending or moved ions that keep their phase. The largest gain was 0.09 J/m², or 8% of their mean surface energy.", "The records give the forms so found, but a film with no such start may have missed as much.", "In PBEsol, Quantum ESPRESSO's energies for each area differ from VASP's by 1.1% on average, in 82 of our bare films.", "On average over the 306 of our bare Hf0.5Zr0.5O2 films that had both, one-shot HSE06 differs from self-consistent HSE06 by 0.2% in the energy for each area, +0.05 eV (+0.6%) in the ionisation energy and +0.13 eV (+2.4%) in the gap."], "doubts": ["Some of these results are doubtful; see the notes after them."], "thickness_at_the_crystal's_density_nm": 1.45, "r²SCAN+rVV10_phase": "Of the 81 bonds that its middle has as cut, it has broken 1, and it has made 1 new. As vectors they lie 0.23 Å from the crystal's. The coordination there is 6.5. So it keeps its phase. It is only metastable, as another film that was found lies 0.79 eV a cell (50 meV per cation) lower in r²SCAN+rVV10, at the same lattice. Of the 81 bonds that that one's middle has as cut, it has broken 6, and it has made 6 new. As vectors they lie 0.63 Å from the crystal's. The coordination there is 6.8. So it has left its phase, as it was cut. Of the compound's crystals that we calculated, each turned and strained to fit, the nearest to its middle is polar orthorhombic (Pca2₁), with the atoms a root-mean-square 0.08 Å off, and the next is tetragonal (P4₂/nmc), at 0.39 Å. So it may be the same phase turned or shifted.", "energies": {"about": "The film's energy over that of its crystal and the gases, for the area of its two faces, so it's their mean. The cell takes up 4 HF and gives off 2 H2O, as free molecules at 0 K.", "excess_energy_J_per_m2": {"r²SCAN+rVV10": 0.756, "r²SCAN": 0.518, "PBEsol": 0.512, "LDA": 0.656, "one-shot HSE06": 0.425, "HSE06": 0.418, "spread_as_percent_of_the_main_value": 45}, "the_compound's_usual_phase": "monoclinic (P2₁/c)", "the_film's_energy_over_that_phase's_crystal_and_the_gases_meV_per_cation": {"r²SCAN+rVV10": 255.8, "r²SCAN": 203.3, "PBEsol": 202.2, "LDA": 231.7, "one-shot HSE06": 188.2, "HSE06": 186.6}, "its_own_crystal's_part_of_that_meV_per_cation": {"r²SCAN+rVV10": 38.7, "r²SCAN": 54.6, "PBEsol": 55.2, "LDA": 43.3, "one-shot HSE06": 66.1, "HSE06": 66.5}, "coverage": "2.72 × (O replaced by 2 F) per nm²", "energy_of_the_change_from_the_bare_film_eV": {"for": "each (O replaced by 2 F)", "r²SCAN+rVV10": -3.333, "r²SCAN": -3.292, "PBEsol": -3.031, "LDA": -3.215, "one-shot HSE06": -3.165, "HSE06": -3.164, "methods_agree_on_the_sign": "yes"}}, "r²SCAN+rVV10_stress": {"about": "The film's stress beyond its crystal's, as the mean of its two faces. It's positive where a face would shrink, and x is along the cell's first axis.", "excess_stress_N_per_m": {"xx": -2.69, "yy": 1.3, "xy": 0.47}}, "r²SCAN+rVV10_polarisation": {"the_crystal's_bound_charge_by_formal_charges": "0.87 e on each face of the cell (38 μC/cm²), positive on the bottom", "cations'_mean_shift_against_the_anions_along_x_y_and_the_normal_A": {"in_the_crystal": [0.0, -0.211, -0.197], "in_the_film's_middle": [-0.012, -0.151, -0.053]}, "about_that_shift": "The film's is the crystal's, plus the mean change in each middle cation's offset from the centre of the 8 anions that are its nearest in the unstrained crystal.", "that_shift_in_the_middle_along_the_crystal's_as_percent_of_it": 51}, "levels_eV": {"the_top's_vacuum_over_the_bottom's": {"r²SCAN+rVV10": 1.85, "r²SCAN": 1.86, "PBEsol": 1.69, "LDA": 1.69, "HSE06": 1.99}, "about_the_edges": "Against the vacuum beside each face. The film's own edges are its last filled and first empty levels, wherever in the film they lie. The crystal's edges are those of the bulk, placed by the mean potential at the middle layers' cations, so they leave out surface states and confinement.", "the_film's_own_edges": {"r²SCAN+rVV10": {"top": {"ionisation_energy": 8.57, "electron_affinity": 5.29}, "bottom": {"ionisation_energy": 6.72, "electron_affinity": 3.43}, "gap": 3.29}, "one-shot HSE06": {"top": {"ionisation_energy": 9.33, "electron_affinity": 4.79}, "bottom": {"ionisation_energy": 7.48, "electron_affinity": 2.93}, "gap": 4.54}, "HSE06": {"top": {"ionisation_energy": 9.4, "electron_affinity": 5.04}, "bottom": {"ionisation_energy": 7.41, "electron_affinity": 3.05}, "gap": 4.36}}, "the_crystal's_edges": {"r²SCAN+rVV10": {"top": {"ionisation_energy": 9.36, "electron_affinity": 4.86}, "bottom": {"ionisation_energy": 7.5, "electron_affinity": 3.0}, "gap": 4.5}, "one-shot HSE06": {"top": {"ionisation_energy": 10.11, "electron_affinity": 4.39}, "bottom": {"ionisation_energy": 8.25, "electron_affinity": 2.53}, "gap": 5.72}, "HSE06": {"top": {"ionisation_energy": 10.23, "electron_affinity": 4.6}, "bottom": {"ionisation_energy": 8.24, "electron_affinity": 2.61}, "gap": 5.63}}, "change_in_the_crystal's_ionisation_energy_from_the_bare_film_as_the_faces'_mean": {"r²SCAN+rVV10": 1.77, "one-shot HSE06": 1.77, "HSE06": 1.87, "methods_agree_on_the_sign": "yes"}}, "r²SCAN+rVV10_structure": {"about": "Coordinations are Hoppe's effective ones, with their weighted bond lengths. An anion's charge is Bader's, with its hydrogens'. A face's anions are those down to 1.2 Å under its outer layer of cations.", "space_group_within_0.05_A": "P1", "its_cut_leaves_two_like_faces": false, "the_crystal": {"coordination": 6.8, "bond_A": 2.139, "bader_charge_e": 2.67, "anions": ["4 O on 3 cations at 2.11 Å, -1.33 e", "4 O on 4 cations at 2.18 Å, -1.34 e"]}, "layers_of_cations_from_the_top": {"coordination": [5.5, 6.1, 6.5, 6.3, 6.5, 6.6, 6.4, 5.7], "bond_A": [2.068, 2.115, 2.131, 2.123, 2.125, 2.131, 2.116, 2.074], "bader_charge_e": [2.68, 2.66, 2.68, 2.67, 2.67, 2.67, 2.66, 2.66]}, "spacings_between_them_A": [1.669, 1.923, 1.818, 1.86, 1.794, 1.929, 1.531], "their_changes_from_the_crystal's_percent": [-8.2, 5.8, 0.0, 2.3, -1.4, 6.1, -15.8], "each_face's_anions_and_any_foreign_ones_inside": {"top": ["2 F on 1 cation at 1.92 Å, -0.70 e", "4 O on 3 cations at 2.10 Å, -1.30 e"], "bottom": ["1 F on 1 cation at 1.91 Å, -0.70 e", "1 F on 2 cations at 2.18 Å, -0.78 e", "3 O on 3 cations at 2.11 Å, -1.29 e"]}, "cell_A": [[5.039, 0.0, 0.0], [0.0, 7.304, 0.0], [0.0, 0.0, 30.3]], "fractional_positions": {"F": "0.7973 0.2349 0.7697; 0.9627 0.8613 0.7429; 0.9059 0.4168 0.2787; 0.1513 0.0622 0.2303", "O": "0.4696 0.5002 0.7143; 0.9464 0.5199 0.7012; 0.5287 0.0133 0.7000; 0.0380 0.2097 0.6714; 0.9473 0.8214 0.6487; 0.4514 0.7256 0.6475; 0.5091 0.2801 0.6429; 0.9706 0.4888 0.6052; 0.5372 0.9910 0.5907; 0.0553 0.0933 0.5849; 0.5011 0.5232 0.5786; 0.0452 0.7550 0.5474; 0.4753 0.2439 0.5292; 0.9513 0.3505 0.5223; 0.5229 0.7849 0.5219; 0.9544 0.0116 0.4857; 0.5244 0.5042 0.4689; 0.4683 0.0394 0.4622; 0.0477 0.6170 0.4618; 0.0456 0.2746 0.4254; 0.4618 0.7697 0.4092; 0.5331 0.2880 0.4020; 0.9389 0.8760 0.4008; 0.9973 0.5281 0.3574; 0.4975 0.5472 0.3490; 0.5216 0.0228 0.3473; 0.0365 0.1299 0.3386; 0.0082 0.8004 0.3010; 0.4295 0.2920 0.2918; 0.4875 0.7770 0.2857", "Hf": "0.7180 0.2750 0.7095; 0.2320 0.4838 0.6574; 0.7426 0.7401 0.5924; 0.2602 0.0005 0.5315; 0.7352 0.2546 0.4706; 0.2703 0.5113 0.4119; 0.7306 0.7783 0.3482; 0.2662 0.0176 0.2895", "Zr": "0.7051 0.7435 0.7048; 0.2737 0.0076 0.6467; 0.7352 0.2693 0.5848; 0.2599 0.5284 0.5257; 0.7308 0.7876 0.4639; 0.2575 0.0439 0.4041; 0.7173 0.2934 0.3405; 0.2403 0.5584 0.2982"}}, "notes_on_the_results": {"doubts": ["By formal charges, the crystal's polarisation and any moved ions leave over 11 μC/cm² on each face. So its energy and stress include those of the field and the changed polarisation throughout it, and aren't its faces' own.", "Any faces with which it leaves its phase are passed over, so its faces needn't be those that it has at other thicknesses.", "The bare film that its change counts from is only metastable, 0.21 J/m² over one that has left the phase, in r²SCAN+rVV10.", "No barrier towards the lower film was calculated, so this one may only rest on a shoulder on the way there."]}, "run_times": ["a crystal's r²SCAN+rVV10 relaxation in VASP, with steps from PET-MAD, 5 runs (12 to 24 atoms): 246 to 776 s each on 16 vCPUs (AMD EPYC, Intel Xeon).", "a search of the faces with the learned potential PET-MAD, 5 runs (48 to 50 atoms): 270 to 337 s each on 16 vCPUs (AMD EPYC).", "a film's r²SCAN+rVV10 relaxation in VASP, with steps from PET-MAD, 9 runs (48 to 50 atoms): 386 to 2,156 s each on 16 vCPUs (AMD EPYC, Intel Xeon).", "relaxations with the learned potential PET-MAD, 7 runs (48 to 50 atoms): 34 to 87 s each on 8 vCPUs (AMD EPYC, Intel Xeon).", "a film's single points in VASP, in r²SCAN+rVV10, r²SCAN, PBEsol and the LDA, with Bader's charges by critic2, 2 runs (48 to 50 atoms): 856 to 1,227 s each on 16 vCPUs (AMD EPYC).", "a film's one-shot HSE06 single point in VASP, after one in r²SCAN+rVV10, 2 runs (48 to 50 atoms): 612 to 1,046 s each on 16 vCPUs (AMD EPYC).", "a film's HSE06 single point in VASP, after one in r²SCAN+rVV10, 2 runs (48 to 50 atoms): 5,408 to 6,541 s each on 32 vCPUs (Intel Xeon).", "a crystal's single points in VASP, in r²SCAN+rVV10, r²SCAN, PBEsol and the LDA, with Bader's charges by critic2 (12 atoms): 143 s on 8 vCPUs (Intel Xeon).", "a crystal's one-shot HSE06 single point in VASP, after one in r²SCAN+rVV10, 3 runs (12 atoms): 174 to 288 s each on 8 vCPUs (AMD EPYC).", "a crystal's HSE06 single point in VASP, after one in r²SCAN+rVV10, 3 runs (12 atoms): 929 to 1,161 s each on 32 vCPUs (AMD EPYC).", "a crystal's single points in VASP, in r²SCAN+rVV10, r²SCAN, PBEsol and the LDA, with Bader's charges by critic2, 2 runs (12 atoms): 169 to 322 s each on 16 vCPUs (AMD EPYC).", "a molecule's r²SCAN+rVV10 relaxation in VASP, and its single points in the other functionals, 2 runs (2 to 3 atoms): 457 to 496 s each on 16 vCPUs (AMD EPYC)."]}